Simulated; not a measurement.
{"formula": "CdGa2Se4", "space_group": "I-4", "property": "surface energy and band edges", "of": {"face": "(1 0 1)", "terminations": ["Se, with Cd at 0.69 Å beneath it as cut", "Se, with Ga at 0.51 Å beneath it as cut"]}, "method": {"name": "r²SCAN+rVV10 on a slab", "program": "dft"}, "notes": ["The cut breaks 2.8 Cd–Se (2.64 Å) and 2.8 Ga–Se (2.41 Å) bonds per nm², for the two new faces together.", "The slab's two sides differ, so its energy and stress are their means, and any pair of numbers is in the order of the terminations.", "The slab is bare and stoichiometric. A learned potential (PET-OMat) chose its cut.", "The remaining notes are on the crystal's structure and ground state.", "The gap in r²SCAN+rVV10 is typically 20 to 30% too narrow, by our tests."], "caution": "Some of these results are doubtful; see the notes after them.", "values": {"mean_surface_energy_J_per_m2": null, "ionisation_energy_eV": null, "electron_affinity_eV": null}, "structure": {"cell": {"a": 5.764, "c": 10.745}, "sites": [["Cd", "2a", 0, 0, 0], ["Ga", "2b", 0, 0, 0.5], ["Ga", "2c", 0, 0.5, 0.25], ["Se", "8g", 0.2399, 0.2251, 0.3611]], "relaxed_in": "r²SCAN+rVV10", "starting_structure": "a measured one from the Crystallography Open Database", "slab": {"atoms": 28, "thickness_A": 20.3, "surface_cell": {"a": 5.76, "b": 6.74, "gamma": 115.3}}}, "ground_state": {"method": "r²SCAN+rVV10", "program": "dft", "energy_above_hull_meV_per_atom": 0, "magnetic_order": "none"}, "notes_on_the_results": {"notes": ["As cut, the slab has an electric field inside, from a polar cut or from charge that passes between its sides, and it wasn't relaxed. Another termination of this face needn't have one. Such a field tilts a slab's levels, and makes its energy depend on its thickness. So its figures are unreliable, and none is given as a value.", "The remaining notes are on the crystal's structure and ground state.", "Only estimates put some other structures of this formula higher, so one may still be lower. They rest partly on a stored DFT result in the DFT code's r²SCAN+D4, shifted by a fit to the scale of the DFT code's r²SCAN+rVV10, and partly on a structure that a learned potential relaxed, and DFT didn't."], "on_the_method": {"known_error": "None applies, since it gives no value."}}, "run_times": {"this_property": ["The learned potential PET-OMat, first guess at the structure, which DFT may not use (7 atoms): 10 s on 4 vCPUs (Intel Xeon).", "The learned potential PET-OMat, screening and relaxations of candidate slabs, 6 runs (at most 128 atoms): from 60 s (1 face) to 3.5 min (13 faces) on 16 vCPUs, summing to 9.6 min.", "r²SCAN+rVV10 single point, 17 runs: from 10 s (7 atoms, 64 k-points) to 15 min (63 atoms, 8 k-points, cell with vacuum) on 4 vCPUs, summing to 35 min.", "r²SCAN+rVV10 single point, 19 runs: from 20 s (7 atoms, 1,296 k-points) to 7.9 min (84 atoms, 35 k-points, cell with vacuum) on 16 vCPUs, summing to 42 min.", "r²SCAN+rVV10 single point, 2 runs: 6 s (14 atoms, 660 k-points) and 18 s (126 atoms, 20 k-points, cell with vacuum) on one H100 GPU.", "r²SCAN+rVV10 relaxation in a fixed cell, 6 runs (cell with vacuum): from 60 s (63 atoms, 6 k-points, 7 steps) to 3.1 min (84 atoms, 4 k-points, 6 steps) on 16 vCPUs, summing to 9.5 min.", "r²SCAN+rVV10 single point with band energies, 3 runs (cell with vacuum): from 1.7 min (42 atoms, 8 k-points, bands at 18 k-points) to 9.5 min (84 atoms, 6 k-points, bands at 17 k-points) on 16 vCPUs, summing to 15 min.", "r²SCAN+rVV10 single point with band energies (7 atoms, 4×4×4 k-mesh, bands at 1 k-point): 5 s on 4 vCPUs (Intel Xeon 6975P-C).", "HSE06 single point (7 atoms, 4×4×4 k-mesh): 20 s on 16 vCPUs (AMD EPYC).", "HSE06 single point, 3 runs (cell with vacuum): from 2.1 min (28 atoms, 6 k-points) to 2.5 min (56 atoms, 2 k-points) on 16 vCPUs (Intel Xeon), summing to 6.9 min.", "Together these used 25 vCPU-hours and 24 s of an H100.", "These runs were for 9 cuts of its faces together."]}}